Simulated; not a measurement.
{"formula": "NbSeO5", "space_group": "P1", "property": "piezoelectric response", "method": {"name": "r²SCAN+rVV10, from the Berry phases and stresses of strained cells, the Born charges and the vibrations at Γ, at 0 K, with the response to a field in r²SCAN", "program": "dft", "known_error": "In our tests of r²SCAN on three crystals like wurtzite, d₃₃ was 2 to 20% from the measured one, and a soft crystal's coefficients, or those whose electrons' and atoms' parts largely cancel, can be much further off."}, "notes": ["The coefficients are the independent ones of one domain, in Voigt's notation, with x along a and y in the plane of a and b. e is for a held strain, and d for a free crystal. Both change sign in the inverted crystal.", "The remaining notes are on the crystal's structure and ground state.", "In a wide-gap oxide of Ti, V, Nb, Ta, Mo or W, the gap in r²SCAN+rVV10 is typically 0 to 15% below the measured edge of absorption, by our tests."], "structure": {"cell": {"a": 5.156, "b": 5.6, "c": 7.374, "alpha": 72.08, "beta": 69.9, "gamma": 84.29}, "sites": [["Nb", "1a", 0, 0, 0], ["Nb", "1a", 0.05, 0.9428, 0.5009], ["Se", "1a", 0.4379, 0.5808, 0.204], ["Se", "1a", 0.6074, 0.3734, 0.7203], ["O", "1a", -0.0115, 0.8737, 0.7832], ["O", "1a", 0.2018, 0.6299, 0.4163], ["O", "1a", 0.3163, 0.7763, 0.018], ["O", "1a", 0.2765, 0.2961, 0.8083], ["O", "1a", 0.3558, 0.1004, 0.4144], ["O", "1a", 0.6402, 0.674, 0.6306], ["O", "1a", 0.7037, 0.7552, 0.1838], ["O", "1a", 0.721, 0.2718, 0.9185], ["O", "1a", 0.7626, 0.239, 0.5423], ["O", "1a", 0.9804, 0.0767, 0.23]], "relaxed_in": "r²SCAN+rVV10", "starting_structure": "a calculated one from the Alexandria database"}, "values": {"largest_longitudinal_e_C_per_m2": 2.29, "largest_longitudinal_d_pC_per_N": 22.7, "largest_shear_d_pC_per_N": 40.5, "size_of_hydrostatic_d_pC_per_N": 12.8, "largest_longitudinal_g_mV_m_per_N": 145, "largest_thickness_coupling_k2_percent": 12.6, "largest_shear_thickness_coupling_k2_percent": 11.5, "largest_clamped_film_e31f_C_per_m2": 1.0, "largest_harvesting_figure_GPa": 6.1, "e_C_per_m2": {"e11": 0.42, "e12": 0.19, "e13": 0.05, "e14": -0.27, "e15": 0.03, "e16": 0.5, "e21": 0.47, "e22": 0.67, "e23": 0.62, "e24": -0.21, "e25": 0.15, "e26": 0.26, "e31": 0.37, "e32": -0.14, "e33": 1.68, "e34": 0.61, "e35": 0.91, "e36": 0.37}, "d_pC_per_N": {"d11": 1.7, "d12": 0.6, "d13": -2.0, "d14": -1.1, "d15": 1.5, "d16": 35.4, "d21": 1.8, "d22": 9.3, "d23": 1.6, "d24": -5.1, "d25": 4.5, "d26": 11.1, "d31": 2.6, "d32": -8.8, "d33": 7.2, "d34": 7.1, "d35": 14.0, "d36": 26.2}}, "ground_state": {"method": "r²SCAN+rVV10", "program": "dft", "energy_above_hull_meV_per_atom": 56, "magnetic_order": "none"}, "notes_on_the_results": {"notes": ["Elastic constants, with the atoms free and no field: C₁₁ = 86.4, C₁₂ = 19.9, C₁₃ = 22.5, C₂₂ = 60.5, C₂₃ = 36.3, C₃₃ = 157, C₄₄ = 55.3, C₅₅ = 47.3 and C₆₆ = 13.9 GPa, among others.", "The longitudinal e is largest in size along c, which is (x, y, z) = (0.34, 0.27, 0.90), at +2.29 C/m². Of that, −0.11 comes from the electrons with the atoms held, and +2.40 from the atoms' shifts, to which the vibration at 189 cm⁻¹ (49% O, 40% Nb and 10% Se, by kinetic energy) gives +1.52.", "A plate's most nearly longitudinal thickness vibration has a coupling k² of up to 12.6%, with the plate's normal along (x, y, z) = (−0.20, −0.92, 0.34). Along it, the static permittivity with the cell held is 9.7, and the stiffness against stretching is 77 GPa. A shear thickness vibration's k² is up to 11.5%, with the normal along (x, y, z) = (−0.08, −0.58, 0.81). Its motion is along (x, y, z) = (0.54, 0.73, 0.43), with an e of 1.00 C/m² in size and a stiffness at zero field of 53.9 GPa. The static permittivity along that normal is 16.0.", "In a film that its substrate holds in the plane, the transverse coefficient e₃₁,f, which is the charge on its faces for a stretch in the plane, is up to 1.00 C/m² in size, with the film's normal along (x, y, z) = (−0.64, 0.59, 0.50). With that normal, e₃₁,f is +1.00 C/m² for a stretch along (x, y, z) = (0.62, 0.01, 0.78), against +0.05 for one across that. Of the +1.00, −0.03 comes from the electrons with the atoms held, and +1.03 from the atoms' shifts. The harvesting figure e₃₁,f²/ε is up to 6.1 GPa, with the normal along (x, y, z) = (−0.59, 0.70, 0.40), where e₃₁,f is 0.97 C/m² in size and the film's relative permittivity is 17.5.", "In size, the largest longitudinal d is 22.7 pC/N, along (x, y, z) = (0.72, 0.63, 0.30). The largest voltage coefficient g of a plate with electrodes on its faces, which is d over the free crystal's permittivity, both along its normal, is 145 mV m/N, along (x, y, z) = (0.18, −0.92, 0.35). The largest shear coefficient of any cut is 40.5 pC/N in size, with the field along (x, y, z) = (0.92, −0.04, 0.38), and the shear in a plane that contains the field. The hydrostatic coefficient, which is the polarisation that an equal pressure on all sides gives, is 12.8 pC/N in size."]}, "run_times": {"this_property": ["r²SCAN+rVV10 finite-difference Γ-point phonons with their ground state (14 atoms, 48 k-points): 3.4 min on 16 vCPUs (Intel Xeon).", "r²SCAN DFPT permittivity and Born charges with their ground state (14 atoms, 48 k-points, further k-points of its own for the field's response): 10 s on 16 vCPUs (Intel Xeon).", "r²SCAN+rVV10 single point with Berry-phase polarisation, 13 runs (14 atoms, 100 k-points): 8 to 15 s each on 16 vCPUs, summing to 2.4 min.", "Together these used 96 vCPU-minutes."]}}